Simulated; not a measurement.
{"formula": "Rb2CeNd2Se6", "space_group": "C2/m", "property": "effective masses", "method": {"name": "r²SCAN+rVV10 without spin–orbit coupling or phonons, as the bare bands' conductivity masses, averaged over each edge's carriers at 300 K", "program": "Our DFT code and BoltzTraP2 26.3.1"}, "notes": ["A carrier's mass is the harmonic mean over directions.", "The distance to the next band is the least at one k-point, among the states within 0.1 eV of the edge.", "A density-of-states mass gives the effective density of states at 300 K, and can lie under the conductivity mass where a band isn't parabolic.", "Real 4f levels, which are left out, can lie within the gap, and then take the place of a band edge.", "Values are capped at 50 mₑ. A heavier mass is only rough, and the interpolation's noise can make it far too light.", "Coordinates of k are in the reciprocal axes of the conventional cell.", "The remaining notes are on the crystal's structure and ground state.", "Nd is calculated as trivalent, with its 4f electrons held in the core, so their moment and levels are left out. Its PAW file is pslibrary's, regenerated with an added f projector that was set by agreement with VASP.", "r²SCAN leaves the 4f electron of trivalent Ce at the Fermi level, which can make an insulator a metal. A partly filled 4f shell has several states in r²SCAN, and a calculation can end in one that is up to 0.1 eV per atom above the lowest.", "The gap in r²SCAN+rVV10 is typically 20 to 30% too narrow, by our tests."], "caution": "Some of these results are doubtful; see the notes after them.", "structure": {"cell": {"a": 7.404, "b": 12.773, "c": 8.398, "beta": 107.37}, "sites": [["Rb", "4g", 0, 0.1696, 0], ["Ce", "2c", 0, 0, 0.5], ["Nd", "4h", 0, 0.3337, 0.5], ["Se", "4i", 0.2552, 0, 0.3028], ["Se", "8j", 0.2288, 0.162, 0.6978]], "relaxed_in": "r²SCAN+rVV10", "starting_structure": "a calculated one from the Alexandria database"}, "values": {"electron_mass_mₑ": "over 50", "electron_masses_by_direction_mₑ": {"along a": "over 50", "along b": "over 50", "normal to the ab plane": "over 50"}, "electron_density_of_states_mass_mₑ": 32, "effective_density_of_conduction_states_at_300_K_per_cm3": 4.5e+21, "conduction_bottom_at": "zone-boundary point k = (0.5, 0.5, −0.5)", "distance_to_the_next_conduction_band_eV": 0.15, "hole_mass_mₑ": 1.7, "hole_masses_by_direction_mₑ": {"along a": 1.1, "along b": 1.4, "normal to the ab plane": 5.7}, "hole_density_of_states_mass_mₑ": 4.7, "effective_density_of_valence_states_at_300_K_per_cm3": 2.5e+20, "valence_top_at": "zone-boundary point k = (0, 1, 0)", "distance_to_the_next_valence_band_eV": 0.0}, "ground_state": {"method": "r²SCAN+rVV10", "program": "our DFT code", "energy_above_hull_meV_per_atom": 43, "magnetic_order_without_the_4f_moments_of_Nd": "none"}, "notes_on_the_results": {"notes": ["The conduction band comes within 0.02 eV of its bottom at the zone-boundary point k = (0, 1, 0) too.", "Electrons, whose edge lies at the zone-boundary point k = (0.5, 0.5, −0.5): 1400 mₑ along a, 1500 along b and 27000 normal to the ab plane, with a harmonic mean of 2100. Their band comes within 0.02 eV of that edge at the zone-boundary point k = (0, 1, 0), where the gap counts as direct. Their density-of-states mass, with all bands and valleys, is 32.0 mₑ. At the edge's own wavevector, the next band lies 0.16 eV higher. Among the states within 0.1 eV of the edge, that vertical distance falls to about 0.15 eV.", "HSE06 puts the valence top at Γ, so the holes' masses may differ from these.", "The gap of these bands, 1.18 eV, is well under HSE06's, 2.12, so their edges may be other states than the real ones, or have other shapes.", "The conduction band may be cerium's 4f, which r²SCAN misplaces.", "The remaining notes are on the crystal's structure and ground state.", "Its Ce comes out tetravalent, with no moment, which is doubtful in a compound without N, O, F or Cl: in our tests Ce was trivalent in all 30 such compounds that had a gap and a measured structure, though most of their formulas ask for that. So the real crystal, if it exists, may have moments on Ce, and then a narrower gap or none, whatever the method's usual error."], "on_the_method": {"known_error": "We have no test on bands as narrow as its electrons', whose masses depend strongly on the functional, and whose real carriers often hop as small polarons."}}, "run_times": {"this_property": ["Our DFT code, r²SCAN+rVV10 single point with band energies, 6 runs (11 atoms, 3×3×3 k-mesh): from 10 s (bands at 292 k-points) to 38 s (bands at 320 k-points) on 16 vCPUs, summing to 1.8 min.", "Our DFT code, r²SCAN+rVV10 single point with band energies (11 atoms, 3×3×3 k-mesh, bands at 1 k-point): 12 s on 4 vCPUs (Intel Xeon).", "BoltzTraP2, band interpolation and Boltzmann transport (11 atoms, 13 bands, 677 irreducible k-points): 34 s on 4 vCPUs (Intel Xeon).", "Together these used 32 vCPU-minutes."]}}